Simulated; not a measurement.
{"formula": "NH4CuPO4·H2O", "space_group": "Pmn2_1", "property": "refractive index and optical absorption", "method": {"name": "r²SCAN+rVV10 by independent particles, moved to HSE06's gap, without excitons, local fields, phonons or spin–orbit coupling", "program": "dft", "known_error": "We have no test on magnets, and in our tests on 54 other crystals with direct gaps over 1.2 eV, it missed the refractive index measured below the gap by 3% on average."}, "notes": ["The onsets share the error of HSE06's gap. In our tests on nine magnetic oxides of copper, HSE06's gap was always wider than the measured one, by 1.4 eV on average.", "Coordinates of k are in the reciprocal axes of the conventional cell.", "The remaining notes are on the crystal's structure and ground state.", "A real form can lie above another if it is made at high pressure or temperature. DFT can also misrank two forms, as r²SCAN puts rutile above anatase, and hcp Co above bcc.", "r²SCAN binds monovalent Cu in oxides too weakly against divalent Cu and the metal, by about 0.1 eV for each Cu atom in our test against measurement. So it makes Cu₂O unstable against CuO and Cu, though the real one is stable.", "Without a U, the gap in r²SCAN+rVV10 of a compound with moments on an open d shell can be several times too narrow.", "r²SCAN+rVV10 can choose the wrong magnetic order, or give one to a crystal that really has none."], "caution": "Some of these results are doubtful; see the notes after them.", "values": {"refractive_index_at_long_wavelengths": 1.64, "electronic_permittivity": 2.68, "refractive_index_at_589_nm": 1.67, "refractive_index_at_589_nm_by_polarisation": {"along a": 1.73, "along b": 1.62, "along c": 1.66}, "birefringence_at_long_wavelengths": 0.064, "birefringence_at_589_nm": 0.106, "abbe_number": 19, "onset_of_direct_absorption_at_1_per_μm_eV": 3.22, "onset_above_band_gap_eV": 0.15, "onset_of_direct_absorption_at_10_per_μm_eV": 3.26, "direct_absorption_at_589_nm_per_μm": 0, "efficiency_of_an_ideal_solar_cell_0.5_μm_thick_by_direct_absorption_percent": 2.6}, "structure": {"cell": {"a": 5.692, "b": 8.659, "c": 4.694}, "sites": [["N", "2a", 0, 0.0334, 0], ["H", "2a", 0, 0.9648, 0.1841], ["H", "2a", 0, 0.964, 0.8181], ["H", "4b", 0.1371, 0.3249, 0.4772], ["H", "4b", 0.1484, 0.1007, 0.9983], ["Cu", "2a", 0, 0.4737, 0.9075], ["P", "2a", 0, 0.6929, 0.4616], ["O", "2a", 0, 0.3112, 0.6016], ["O", "2a", 0, 0.6558, 0.1417], ["O", "2a", 0, 0.8699, 0.4936], ["O", "4b", 0.2191, 0.624, 0.6115]], "relaxed_in": "r²SCAN+rVV10", "starting_structure": "a measured one from the Crystallography Open Database"}, "ground_state": {"method": "r²SCAN+rVV10", "program": "dft", "energy_above_hull_meV_per_atom": 19, "magnetic_order": "ferromagnetic", "kind_of_order_is_decided_in_this_method": false}, "notes_on_the_results": {"notes": ["Every transition is moved up by 2.71 eV, which makes the least direct gap 3.13 eV, as in HSE06. The band gap in HSE06 is 3.07 eV, and without phonons nothing is absorbed between the two.", "The transition across r²SCAN+rVV10's least direct gap, at a point near k = (0, 0.5, 0.15), is forbidden or nearly so: its Kane energy 2|p|²/m is under 0.01 eV. No transition at that point up to 3.0 eV higher has a mean Kane energy of 1 eV.", "Some polarisation reaches 1 per μm at 3.21 eV, but from 4.15 to 4.53 eV none does, and only at 4.63 eV do they all. By axis, it is first reached at 3.21 eV along a, 4.53 eV along b and 3.36 eV along c. In between, the strongest absorption falls back to 0.00 per μm, at 4.33 eV.", "Up to 10 eV, the mean ε₂, smoothed by 0.1 eV, has 5 peaks, of which the lowest in energy and the most prominent are 1.1 at 3.3 eV, 0.40 at 4.7 eV, 1.3 at 5.8 eV and 0.97 at 7.0 eV.", "Sunlight (AM1.5G) offers 1.5 mA/cm² above the band gap of 3.07 eV, of which a film 500 nm thick on a mirror, with no reflection at its front, absorbs 1.0 by direct transitions. With only the radiative loss of a perfect absorber with that gap, a film's efficiency would be 2.6%. That is as uncertain as the absorption near the edge.", "The shift exceeds the gap that it corrects, so the strength of the absorption near the edge is uncertain. Where that absorption is strong, the index is uncertain too, even at long wavelengths. In a magnet one shift for all transitions is crude, and those within an ion's own shell, which colour many such crystals, are missing. Local fields would lower the index and the absorption most for light polarised perpendicular to its layers. In our tests on four layered semiconductors, that index less the one within the layers was 0.2 to 0.6 too high, so a large birefringence may be half the real one, and a small one many times too small or of the wrong sign.", "A weaker band lies below the main absorption, and the onset at 1 per μm may be either's.", "The remaining notes are on the crystal's structure and ground state.", "Another structure of this formula, one from the Materials Project in space group P2_1/c, lies 19 meV per atom below the crystal.", "The magnetic order is undecided, since the lowest states are too close to rank with confidence."]}, "run_times": {"this_property": ["HSE06 single point with band energies (28 atoms, 32 k-points, bands at 3 k-points, spin-polarised): 49 s on 16 vCPUs (AMD EPYC).", "r²SCAN+rVV10 single point with independent-particle optics (28 atoms, 168 k-points, 84-point k-mesh for the optics, 128 bands, k·p interpolation between the k-points, spin-polarised): 53 s on 16 vCPUs (AMD EPYC).", "r²SCAN+rVV10 single point with independent-particle optics (28 atoms, 168 k-points, 1 k-point for the optics, 31 empty bands, spin-polarised): 64 s on 16 vCPUs (AMD EPYC).", "Together these used 44 vCPU-minutes."]}}